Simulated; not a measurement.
{"formula": "K3CePu3Se8", "space_group": "R-3m", "property": "band gap", "method": {"name": "HSE06, without phonons or spin–orbit coupling", "program": "dft", "known_error": "We have no test on such magnets, and in our tests on four magnetic dioxides of actinides HSE06 missed the measured gap by 0.3 eV on average."}, "notes": ["The least direct gap is taken within one spin.", "HSE06 with spin–orbit coupling isn't set up here for magnets.", "Spin–orbit coupling, which is left out, splits a partly filled f shell, and may change this gap markedly.", "Coordinates of k are in the reciprocal axes of the conventional cell.", "The remaining notes are on the crystal's structure and ground state.", "r²SCAN leaves the 4f electron of trivalent Ce at the Fermi level, which can make an insulator a metal. A partly filled 4f shell has several states in r²SCAN, and a calculation can end in one that is up to 0.1 eV per atom above the lowest.", "A partly filled 5f shell has several states in r²SCAN, and a calculation can end in one that is up to 0.1 eV per atom above the lowest, with another gap and another ranking of the magnetic orders.", "r²SCAN+rVV10 can give a metal moments that are too large, or that the real one lacks, and can choose the wrong order."], "caution": "The crystal's structure or ground state is in some doubt; see the notes after the results.", "values": {"band_gap_eV": 0.41, "gap_type": "indirect", "valence_top_at": "Γ", "conduction_bottom_at": "zone-boundary point k = (0, 0, 1.5)", "least_direct_gap_eV": 0.48, "least_direct_gap_at": "zone-boundary point k = (0, 0, 1.5)", "band_gap_with_spin_orbit_eV": null}, "structure": {"cell": {"a": 8.509, "c": 22.708}, "sites": [["K", "9d", 0.5, 0, 0.5], ["Ce", "3a", 0, 0, 0], ["Pu", "9e", 0.5, 0, 0], ["Se", "6c", 0, 0, 0.2634], ["Se", "18h", 0.1659, 0.8341, 0.5982]], "relaxed_in": "r²SCAN+rVV10", "starting_structure": "a calculated one from the Alexandria database"}, "ground_state": {"method": "r²SCAN+rVV10", "program": "dft", "energy_above_hull_meV_per_atom": 25, "band_gap_eV": 0.0, "band_gap_with_spin_orbit_eV": 0.0, "magnetic_order": "ferromagnetic", "kind_of_order_is_decided_in_this_method": false}, "notes_on_the_results": {"notes": ["Both edges belong to the majority spin.", "The remaining notes are on the crystal's structure and ground state.", "The ground state's moments on plutonium are the spins alone, without the orbital moments that spin–orbit coupling brings. The real moments on plutonium, and their order, may be quite different, or they may vanish.", "The magnetic order is undecided, since the lowest states are too close to rank with confidence.", "The ground state's Fermi level lies less than 0.1 eV below a gap of about 0.5 eV, with 1 hole between them for every 15 atoms. r²SCAN puts the filled 5f levels of plutonium too high and the empty ones too low, which can close a gap, and then makes its magnetic order unreliable.", "Spin–orbit coupling takes the ground state's density of states at the Fermi level from 0.90 to 1.73 per eV per atom. So large a change may come from a sharp peak, and is then unreliable."]}, "run_times": {"this_property": ["HSE06 single point with band energies, 3 runs (15 atoms, 50 k-points, bands at 3 k-points, spin-polarised): 18 to 21 min each on 32 vCPUs (Intel Xeon), summing to 57 min.", "PBEsol+U single point, 2 runs (15 atoms, 9 k-points, spin-polarised): 16 s to 3.3 min each on 4 vCPUs (Intel Xeon).", "PBEsol+U search for the lowest filling of the orbitals (15 atoms, 9 k-points, spin-polarised, light settings): 3.2 min on 4 vCPUs (Intel Xeon).", "Together these used 31 vCPU-hours."]}}